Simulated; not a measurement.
{"material": "A free film of monoclinic (P2₁/c) Hf0.5Zr0.5O2 with (-111) faces, 8 layers of cations thick, with its lattice free, bare", "series": ["A free film of monoclinic (P2₁/c) Hf0.5Zr0.5O2 with (-111) faces, 8 layers of cations thick, bare. What changes is the strain.", "A free film of monoclinic (P2₁/c) Hf0.5Zr0.5O2 with (-111) faces, with its lattice free, bare. What changes is the thickness.", "A free film of a compound in the phase monoclinic (P2₁/c) with (-111) faces, 8 layers of cations thick, with its lattice free, bare. What changes is the compound.", "A free film of Hf0.5Zr0.5O2 with faces that come from the fluorite cube's {111}, 8 layers of cations thick, with its lattice free, bare. What changes is the phase and its face."], "method": "Plane-wave PAW DFT in VASP 6.6.1, with static nuclei and a 600 eV cutoff, on a neutral periodic film of Zr16Hf16O64 with 14 Å of vacuum and a dipole correction. It was cut from the crystal's r²SCAN+rVV10 structure (indexed on a cell of 5.107, 5.209 and 5.268 Å at 90.0°, 99.2° and 90.0°), with a face of 6.726 × 7.295 Å at 63.6°. Hf and Zr fill alternate planes, which cross the film. Energies are on a 1×2 k-mesh that is shifted off Γ. Levels are on a 2×2 one with Γ, which can miss a band's edge, and so are HSE06's energies, as differences from r²SCAN+rVV10's. One-shot HSE06 is HSE06's energy and levels on r²SCAN+rVV10's orbitals, without self-consistency. There is no vibrational energy, substrate or electrode. It began as the film that was found at that lattice with the help of the learned potential PET-MAD, whose search is in its own record, and r²SCAN+rVV10 then relaxed its atoms and its face's cell, with steps from PET-MAD. Areas are those before that, and its bonds are compared with the crystal's with that strain undone. Every atom was free, with no symmetry. The other functionals' values are single points on that structure and on its crystal's. By our own marks, a film keeps its phase if at most a twentieth of its middle layers' bonds break, as few are new, and as vectors they lie within 0.42 Å of the crystal's on average. A bond that moves by over 1.2 Å counts as broken.", "known_errors": ["r²SCAN+rVV10's bare surface energies, as means over Wulff shapes, against 17 measured on oxides, nearly all by calorimetry on powders: 28% off on average (our mark is 25%), and 7 are too large in size; the changes between them are 79% off (mark 50%), and 37 of 49 go the right way. This missed our marks. The measurements disagree too: monoclinic ZrO2 has 3.45 J/m² by its heat of solution (Radha et al., 2009), and 1.93 by that of adsorbing water (Drazin and Castro, 2015).", "r²SCAN+rVV10's shifts of the outer atoms, against 18 from diffraction on TiO2, Al2O3, MgO and ZnO: 64% off on average (our mark is 40%), and 12 are too large in size; 16 of 18 have the right sign. This missed our marks.", "The crystals' ionisation energies in HSE06, one-shot or self-consistent, against 9 from photoemission on oxides and GaN: 7% off on average (our mark is 10%), and 3 are too large in size; the changes between them are 71% off (mark 50%), and 24 of 27 go the right way. This missed our marks.", "A search with twice the effort, from another seed, found a lower form, by over 0.02 J/m², in 0 of 40 bare films that keep their phase. The largest gain was 0.00 J/m², or 0% of their mean surface energy.", "The records give the forms so found, but a film with no such start may have missed as much.", "In PBEsol, Quantum ESPRESSO's energies for each area differ from VASP's by 1.1% on average, in 82 of our bare films.", "On average over the 306 of our bare Hf0.5Zr0.5O2 films that had both, one-shot HSE06 differs from self-consistent HSE06 by 0.2% in the energy for each area, +0.05 eV (+0.6%) in the ionisation energy and +0.13 eV (+2.4%) in the gap."], "thickness_at_the_crystal's_density_nm": 2.52, "r²SCAN+rVV10_phase": "Of the 134 bonds that its middle has as cut, it has broken 0, and it has made 0 new. As vectors they lie 0.02 Å from the crystal's. The coordination there is 6.8. So it keeps its phase.", "energies": {"about": "The film's energy over that of its crystal, for the area of its two faces, so it's their mean.", "surface_energy_J_per_m2": {"r²SCAN+rVV10": 1.409, "r²SCAN": 1.19, "PBEsol": 1.096, "LDA": 1.267, "one-shot HSE06": 1.067, "spread_as_percent_of_the_main_value": 24}, "the_compound's_usual_phase": "monoclinic (P2₁/c)", "the_film's_energy_over_that_phase's_crystal_meV_per_cation": {"r²SCAN+rVV10": 241.7, "r²SCAN": 204.2, "PBEsol": 188.0, "LDA": 217.3, "one-shot HSE06": 183.0}}, "r²SCAN+rVV10_stress": {"principal_strains_percent": [-0.23, -0.93], "energy_gained_by_freeing_the_lattice_meV_per_cation": 3.3}, "levels_eV": {"the_top's_vacuum_over_the_bottom's": {"r²SCAN+rVV10": -0.05, "r²SCAN": -0.05, "PBEsol": -0.04, "LDA": -0.04}, "about_the_edges": "Against the vacuum beside each face. The film's own edges are its last filled and first empty levels, wherever in the film they lie. The crystal's edges are those of the bulk, placed by the mean potential at the middle layers' cations, so they leave out surface states and confinement.", "the_film's_own_edges": {"r²SCAN+rVV10": {"top": {"ionisation_energy": 6.83, "electron_affinity": 2.94}, "bottom": {"ionisation_energy": 6.88, "electron_affinity": 2.99}, "gap": 3.89}, "one-shot HSE06": {"top": {"ionisation_energy": 7.59, "electron_affinity": 2.5}, "bottom": {"ionisation_energy": 7.64, "electron_affinity": 2.55}, "gap": 5.09}}, "the_crystal's_edges": {"r²SCAN+rVV10": {"top": {"ionisation_energy": 7.19, "electron_affinity": 2.93}, "bottom": {"ionisation_energy": 7.24, "electron_affinity": 2.98}, "gap": 4.27}, "one-shot HSE06": {"top": {"ionisation_energy": 7.92, "electron_affinity": 2.48}, "bottom": {"ionisation_energy": 7.97, "electron_affinity": 2.53}, "gap": 5.44}}}, "r²SCAN+rVV10_structure": {"about": "Coordinations are Hoppe's effective ones, with their weighted bond lengths. An anion's charge is Bader's, with its hydrogens'. A face's anions are those down to 1.2 Å under its outer layer of cations.", "space_group_within_0.05_A": "P1", "its_cut_leaves_two_like_faces": true, "the_crystal": {"coordination": 6.7, "bond_A": 2.134, "bader_charge_e": 2.67, "anions": ["4 O on 3 cations at 2.09 Å, -1.31 e", "4 O on 4 cations at 2.20 Å, -1.36 e"]}, "layers_of_cations_from_the_top": {"coordination": [5.8, 6.8, 6.8, 6.8, 6.8, 6.8, 6.8, 5.8], "bond_A": [2.11, 2.131, 2.13, 2.131, 2.131, 2.13, 2.13, 2.111], "bader_charge_e": [2.63, 2.67, 2.66, 2.66, 2.66, 2.66, 2.66, 2.63]}, "spacings_between_them_A": [3.176, 3.164, 3.162, 3.161, 3.161, 3.162, 3.17], "their_changes_from_the_crystal's_percent": [0.9, 0.5, 0.5, 0.4, 0.4, 0.5, 0.7], "each_face's_anions_and_any_foreign_ones_inside": {"top": ["1 O on 2 cations at 1.97 Å, -1.20 e", "4 O on 3 cations at 2.14 Å, -1.33 e", "2 O on 4 cations at 2.19 Å, -1.36 e"], "bottom": ["1 O on 2 cations at 1.97 Å, -1.21 e", "4 O on 3 cations at 2.14 Å, -1.33 e", "2 O on 4 cations at 2.19 Å, -1.36 e"]}, "cell_A": [[6.665, 0.008, 0.0], [3.217, 6.524, 0.0], [0.0, 0.0, 38.6]], "fractional_positions": {"O": "0.8574 0.1219 0.8189; 0.2379 0.2554 0.8080; 0.7633 0.7725 0.8051; 0.4731 0.4347 0.7955; 0.2025 0.7974 0.7882; 0.8776 0.4443 0.7685; 0.4324 0.9691 0.7628; 0.7798 0.1000 0.7537; 0.1773 0.5046 0.7378; 0.5353 0.6206 0.7280; 0.0850 0.1490 0.7217; 0.7776 0.7933 0.7106; 0.4963 0.1704 0.6974; 0.1800 0.8171 0.6876; 0.7379 0.3449 0.6820; 0.0944 0.4660 0.6723; 0.4854 0.8581 0.6550; 0.8402 0.9900 0.6457; 0.3947 0.5165 0.6395; 0.0838 0.1621 0.6293; 0.8042 0.5347 0.6154; 0.4851 0.1849 0.6056; 0.0456 0.7094 0.6003; 0.3952 0.8374 0.5900; 0.7934 0.2218 0.5731; 0.1464 0.3546 0.5638; 0.7008 0.8819 0.5577; 0.3906 0.5271 0.5477; 0.1101 0.8998 0.5332; 0.7913 0.5500 0.5238; 0.3518 0.0749 0.5183; 0.7012 0.2031 0.5081; 0.0999 0.5862 0.4913; 0.4528 0.7198 0.4819; 0.0072 0.2469 0.4757; 0.6970 0.8921 0.4658; 0.4164 0.2648 0.4512; 0.0977 0.9150 0.4419; 0.6581 0.4400 0.4364; 0.0076 0.5680 0.4264; 0.4062 0.9515 0.4094; 0.7591 0.0848 0.3999; 0.3133 0.6120 0.3939; 0.0029 0.2572 0.3838; 0.7231 0.6295 0.3695; 0.4039 0.2802 0.3601; 0.9645 0.8046 0.3544; 0.3148 0.9328 0.3443; 0.7087 0.3208 0.3273; 0.0671 0.4493 0.3182; 0.6187 0.9790 0.3119; 0.3116 0.6215 0.3019; 0.0291 0.9977 0.2880; 0.7136 0.6470 0.2780; 0.2699 0.1732 0.2722; 0.6222 0.2884 0.2620; 0.0256 0.6825 0.2459; 0.3722 0.8232 0.2369; 0.9232 0.3500 0.2315; 0.6087 0.9909 0.2135; 0.3380 0.3496 0.2022; 0.0304 0.0241 0.1951; 0.5696 0.5350 0.1924; 0.9428 0.6660 0.1811", "Hf": "0.5986 0.1108 0.7955; 0.5543 0.6643 0.7811; 0.8972 0.4801 0.7137; 0.8530 0.0340 0.7023; 0.2002 0.8511 0.6318; 0.1587 0.4016 0.6203; 0.5060 0.2157 0.5498; 0.4648 0.7670 0.5386; 0.8121 0.5809 0.4680; 0.7712 0.1317 0.4566; 0.1192 0.9457 0.3858; 0.0770 0.4973 0.3749; 0.4242 0.3118 0.3046; 0.3868 0.8591 0.2922; 0.7366 0.6767 0.2190; 0.6892 0.2365 0.2113", "Zr": "0.1151 0.5549 0.7891; 0.0626 0.1149 0.7820; 0.4147 0.9365 0.7074; 0.3778 0.4823 0.6952; 0.7254 0.2977 0.6247; 0.6825 0.8488 0.6139; 0.0312 0.6634 0.5430; 0.9898 0.2138 0.5317; 0.3375 0.0283 0.4610; 0.2960 0.5791 0.4500; 0.6436 0.3933 0.3793; 0.6018 0.9433 0.3679; 0.9504 0.7604 0.2972; 0.9062 0.3137 0.2864; 0.2489 0.1280 0.2182; 0.2011 0.6783 0.2033"}}, "run_times": ["a crystal's r²SCAN+rVV10 relaxation in VASP, with steps from PET-MAD (12 atoms): 255 s on 16 vCPUs (AMD EPYC).", "a search of the faces with the learned potential PET-MAD, 2 runs (96 atoms): 241 to 839 s each on 16 vCPUs (AMD EPYC, Intel Xeon).", "a film's r²SCAN+rVV10 relaxation in VASP, with steps from PET-MAD, 2 runs (96 atoms): 1,022 to 1,351 s each on 32 vCPUs (AMD EPYC, Intel Xeon).", "relaxations with the learned potential PET-MAD (96 atoms): 93 s on 8 vCPUs (Intel Xeon).", "a film's single points in VASP, in r²SCAN+rVV10, r²SCAN, PBEsol and the LDA, with Bader's charges by critic2 (96 atoms): 2,567 s on 32 vCPUs (Intel Xeon).", "a film's one-shot HSE06 single point in VASP, after one in r²SCAN+rVV10 (96 atoms): 3,142 s on 32 vCPUs (AMD EPYC).", "a crystal's single points in VASP, in r²SCAN+rVV10, r²SCAN, PBEsol and the LDA, with Bader's charges by critic2 (12 atoms): 233 s on 8 vCPUs (AMD EPYC).", "a crystal's one-shot HSE06 single point in VASP, after one in r²SCAN+rVV10, 2 runs (12 atoms): 210 to 269 s each on 8 vCPUs (AMD EPYC).", "a crystal's single points in VASP, in r²SCAN+rVV10, r²SCAN, PBEsol and the LDA, with Bader's charges by critic2 (12 atoms): 322 s on 16 vCPUs (AMD EPYC)."]}